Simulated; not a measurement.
{"material": "amorphous La₂O₃", "defect": "C in place of O", "method": "These results are calculated by density functional theory, in the hybrid HSE06 unless a key names another functional. The film is modelled by 6 periodic cells, with no surface, which were chosen from 9 for a low energy and a wide gap. First the learned potential PET-MAD-S 1.6 quenched them from the melt at about 400 K/ps, with springs to keep hot anions from pairing. r²SCAN then aged each by keeping whichever of over 100 local disturbances lowered it, and r²SCAN+rVV10 relaxed it to zero stress. Plain r²SCAN then relaxed its atoms once more. Each site is a random O atom of a cell. The film only relaxes about the defect, and isn't melted or annealed with it, so an impurity that was there during growth may be bonded otherwise. Our plane-wave PAW DFT code relaxed each charge at fixed volume and spin, first in r²SCAN (500 eV) from distorted starts and from the neighbouring charges' structures, and then in HSE06 (450 eV) from the best of those, at Γ. Spin–orbit coupling and zero-point motion are left out. Charged cells have Kumagai and Oba's correction, and vertical levels that of Gake et al., both in our own code, with the film's dielectric constants from perturbation theory in r²SCAN, at Γ in one to three of its cells.", "known_error": "In our tests, mostly on vacancies, H and main-group guests in oxides and nitrides, a site's thermodynamic level in HSE06 moved by 0.05 eV in VASP at the same structures (root mean square), by 0.2 in a cell four times as large, and by 0.2 with 60% more starts, which moved a mean of six sites by 0.1. Most hardly moved, and a few by 1 eV or more. Those starts moved HSE06's vertical levels by 0.4 eV, and formation energies in both HSE06 and r²SCAN by 0.2, apart from two sites in Si₃N₄. Where we compared them, HSE06's gaps of such cells lay from about 1.5 eV under measured ones (SiO₂ and AlN) to about 1 over (Nb₂O₅), so whether a level near an edge is in a real film's gap isn't settled.", "check_against_measurements": "In HSE06, eleven vertical levels in amorphous oxides were 0.9 eV from measured absorption, photoemission and detrapping energies (root mean square), which misses our bar of 0.6, though an absorption also has the attraction that these leave out. The error in a change was 1.2 eV, against 2.1 for predicting none. HSE06's thermodynamic levels in two silicate glasses failed against redox potentials in melts: under 80% of pairs were in order, and changes were worse than predicting none. A melt compensates each charge and these cells don't, and the errors follow the defect's charge, by about 1 eV for each unit.", "definitions": "A level is the Fermi level at which two relaxed charges are equal in energy, whatever barrier lies between them. A vertical level keeps the atoms of its first charge, and has no attraction between electron and hole. Each method's edges are its own highest filled and lowest empty levels of the same cell with nothing added. They can be tail states, and they and the film's own traps can lie on the miscoordinated atoms that a fast quench leaves. U is the level at which a charge gains an electron less that at which it loses one. It is given only at sites where every carrier is on or beside the defect, so its mean needn't be the difference of the mean levels. A carrier counts as spread if under about half of it lies in a sphere of 15 atoms' volume. So small a cell can't hold a shallow, hydrogen-like state. A state with no unpaired electron is spin-restricted. Each method has its own state of each charge, which is the lowest that it found, except that one with a spread carrier has to be 0.7 eV lower to count, and one with a carrier trapped elsewhere 0.5 eV. Charges that weren't tried can be lower, as the film itself can trap further carriers. A bond is any contact within 0.45 Å of the covalent radii's sum that no third atom bridges at over 80°. Formation energies have the Fermi level at the method's own valence edge, and exchange atoms with graphite and O₂ molecules. They leave out what the glass itself gained, where undoing the defect shows a gain. An atom's spin or share is that in its Voronoi cell.", "charges_tried": ["+2", "+1", "0", "−1", "−2"], "site": "5 of 6", "place_angstrom": [0.61, 11.32, 2.32], "bonds_of_the_O_that_was_there_in_r2scan": "La at 2.35, La at 2.38, La at 2.45, La at 2.46 Å", "the_host_cells_atoms_by_number_of_bonds_in_r2scan": {"La": {"5": 8, "6": 17, "7": 15, "8": 2}, "O": {"3": 3, "4": 47, "5": 12, "6": 1}}, "structure_before_relaxing_made_from_the_r2scan_host": {"lattice_angstrom": [[12.421, 0.421, 0.186], [0.425, 12.312, 0.241], [0.185, 0.238, 12.143]], "positions_angstrom": {"La1": [4.16, 7.69, 5.84], "La2": [9.65, 11.9, 9.86], "La3": [10.95, 7.91, 4.19], "La4": [7.41, 8.99, 4.88], "La5": [1.46, 9.87, 4.12], "La6": [0.98, 8.54, 7.6], "La7": [1.62, 6.64, 2.17], "La8": [3.49, 9.17, 10.96], "La9": [10.35, 8.55, 9.67], "La10": [2.48, 11.75, 0.96], "La11": [3.89, 10.97, 7.68], "La12": [0.43, 1.17, 6.45], "La13": [2.88, 1.97, 9.9], "La14": [11.09, 0.85, 3.43], "La15": [5.96, 11.67, 10.76], "La16": [8.38, 11.49, 2.75], "La17": [4.83, 6.02, 12.04], "La18": [8.47, 5.75, 6.68], "La19": [6.52, 2.39, 9.13], "La20": [6.88, 8.6, 8.55], "La21": [10.77, 6.17, 0.32], "La22": [4.8, 8.68, 2.32], "La23": [4.47, 5.54, 8.35], "La24": [11.04, 4.44, 4.1], "La25": [4.81, 12.5, 3.65], "La26": [1.34, 4.95, 6.2], "La27": [11.62, 10.38, 1.04], "La28": [1.58, 5.58, 10.2], "La29": [1.01, 11.6, 9.94], "La30": [7.2, 2.44, 3.92], "La31": [7.65, 8.65, 12.23], "La32": [7.83, 6.08, 2.73], "La33": [10.48, 10.85, 6.29], "La34": [9.29, 2.31, 6.63], "La35": [1.57, 3.12, 1.08], "La36": [8.09, 5.39, 10.48], "La37": [11.13, 4.41, 8.86], "La38": [4.08, 2.4, 6.28], "La39": [5.24, 2.47, 0.69], "La40": [7.07, 12.0, 6.69], "La41": [11.02, 2.14, 12.18], "La42": [4.62, 4.96, 3.65], "O43": [3.0, 7.71, 3.79], "O44": [6.21, 4.19, 10.94], "O45": [0.93, 1.55, 11.61], "O46": [8.65, 6.51, 12.48], "O47": [6.22, 6.57, 7.38], "O48": [10.91, 5.13, 6.61], "O49": [0.17, 11.58, 5.33], "O50": [8.94, 6.93, 8.77], "O51": [10.26, 6.12, 2.58], "O52": [5.58, 9.43, 6.55], "O53": [8.47, 3.92, 8.38], "O54": [4.4, 3.28, 8.46], "O55": [2.92, 3.92, 11.28], "O56": [3.86, 4.99, 5.91], "O57": [12.84, 6.0, 4.26], "O58": [6.54, 7.21, 10.6], "O59": [2.16, 9.82, 9.03], "O60": [6.74, 2.1, 6.32], "O61": [6.37, 0.97, 2.03], "O62": [1.81, 2.81, 5.64], "O63": [5.86, 7.16, 4.21], "O64": [1.36, 10.24, 11.85], "O65": [5.23, 9.75, 0.22], "O66": [5.13, 9.86, 9.39], "O67": [8.86, 0.67, 4.42], "O68": [4.46, 12.48, 5.9], "O69": [12.52, 8.84, 2.68], "O70": [11.47, 10.37, 8.65], "O71": [3.43, 11.86, 10.85], "O72": [0.65, 5.27, 0.39], "O73": [5.96, 6.87, 1.39], "O74": [3.56, 6.82, 10.21], "O75": [2.58, 9.47, 6.21], "O76": [9.76, 10.01, 4.17], "O77": [1.96, 0.55, 8.1], "O78": [4.83, 2.62, 4.08], "O79": [1.05, 4.01, 8.54], "O80": [11.15, 2.11, 8.19], "O81": [6.52, 4.14, 2.39], "O82": [6.75, 11.35, 4.43], "O83": [8.04, 13.15, 10.68], "O84": [10.39, 4.28, 11.19], "O85": [4.95, 1.61, 10.93], "O86": [12.11, 9.07, 5.85], "O87": [11.63, 2.87, 2.13], "O88": [8.2, 9.97, 10.22], "O89": [8.64, 4.17, 4.69], "O90": [7.45, 9.22, 2.36], "O91": [10.29, 12.47, 1.75], "O92": [10.29, 8.6, -0.15], "O93": [3.28, 4.7, 1.86], "O94": [2.38, 6.64, 7.57], "O95": [11.16, 2.42, 5.19], "O96": [3.21, 1.4, 1.52], "O97": [11.44, 12.35, 11.29], "O98": [5.79, 12.6, 8.54], "O99": [9.22, 12.53, 7.67], "O100": [3.27, 7.61, 0.82], "O101": [3.46, 10.71, 2.91], "O102": [8.82, 7.14, 4.86], "O103": [11.84, 6.82, 9.96], "O104": [8.43, 9.8, 6.94], "C105": [0.61, 11.32, 2.32]}}, "gap_in_hse06_ev": 4.7, "gap_in_r2scan_ev": 3.69, "levels": [{"charges": "+2/+1", "above_valence_edge_in_hse06_ev": 3.17, "below_conduction_edge_in_hse06_ev": 1.52, "above_valence_edge_in_r2scan_ev": 2.35}, {"charges": "+1/0", "above_valence_edge_in_hse06_ev": 3.45, "below_conduction_edge_in_hse06_ev": 1.24, "above_valence_edge_in_r2scan_ev": 2.69}, {"charges": "0/−1", "above_valence_edge_in_hse06_ev": 3.09, "below_conduction_edge_in_hse06_ev": 1.61, "above_valence_edge_in_r2scan_ev": 2.15, "notes_on_hse06": ["Here neither charge is the lowest anywhere in the gap."]}, {"charges": "−1/−2", "above_valence_edge_in_hse06_ev": 3.26, "below_conduction_edge_in_hse06_ev": 1.44, "above_valence_edge_in_r2scan_ev": 2.64}, {"charges": "+1/−1", "above_valence_edge_in_hse06_ev": 3.27, "below_conduction_edge_in_hse06_ev": 1.43, "above_valence_edge_in_r2scan_ev": 2.42}, {"charges": "+1/−2", "above_valence_edge_in_hse06_ev": 3.27, "below_conduction_edge_in_hse06_ev": 1.43, "above_valence_edge_in_r2scan_ev": 2.49}], "vertical_levels": [{"from_charge": "+2", "to_charge": "+1", "above_valence_edge_in_hse06_ev": 4.27, "below_conduction_edge_in_hse06_ev": 0.43}, {"from_charge": "+1", "to_charge": "+2", "above_valence_edge_in_hse06_ev": 1.91, "below_conduction_edge_in_hse06_ev": 2.79}, {"from_charge": "+1", "to_charge": "0", "above_valence_edge_in_hse06_ev": 4.4, "below_conduction_edge_in_hse06_ev": 0.3}, {"from_charge": "0", "to_charge": "+1", "above_valence_edge_in_hse06_ev": 2.43, "below_conduction_edge_in_hse06_ev": 2.27}, {"from_charge": "−1", "to_charge": "0", "above_valence_edge_in_hse06_ev": 1.68, "below_conduction_edge_in_hse06_ev": 3.01}, {"from_charge": "−1", "to_charge": "−2", "above_valence_edge_in_hse06_ev": 4.18, "below_conduction_edge_in_hse06_ev": 0.52}, {"from_charge": "−2", "to_charge": "−1", "above_valence_edge_in_hse06_ev": 2.36, "below_conduction_edge_in_hse06_ev": 2.33}], "u_by_charge_in_hse06_ev": {"+1": 0.28, "0": -0.37, "−1": 0.17}, "states_in_hse06": [{"charge": "+2", "unpaired_electrons": 2, "carriers": "on or beside the defect", "lowest_of_the_charges_tried_at_fermi_levels": "below 3.17 eV", "formation_energy_in_r2scan_ev": 3.34, "correction_included_in_hse06_ev": 0.2, "bonds_of_the_added_C": "O at 1.29, La at 2.74 Å", "new_bonds_between_anions": ["O45–C105 at 1.29 Å"], "atoms_with_most_spin": [{"atom": "C105", "spin": 1.22}, {"atom": "O45", "spin": 0.3, "from_the_added_atom_angstrom": 1.3, "bonds": "C at 1.29, La at 2.65, La at 2.68, La at 2.88, La at 2.99 Å"}], "other_minima": [{"uncorrected_energy_over_this_in_hse06_ev": 0.25, "unpaired_electrons": 2}, {"uncorrected_energy_over_this_in_hse06_ev": 0.35, "unpaired_electrons": 0}], "unpaired_electrons_tried_in_either_method": [0, 2], "starts": {"HSE06": 3, "r²SCAN": 24}, "largest_force_ev_per_angstrom": 0.02, "relaxed_positions_of_atoms_that_moved_over_0.15_angstrom": {"La2": [9.63, 11.55, 9.89], "La8": [3.3, 9.05, 10.85], "La9": [10.49, 8.25, 9.92], "La10": [2.87, 11.58, 0.81], "La12": [0.71, 1.05, 6.13], "La13": [3.12, 2.02, 9.82], "La14": [11.07, 1.1, 3.23], "La15": [5.86, 11.54, 10.68], "La17": [5.0, 6.04, 12.01], "La19": [6.73, 2.29, 9.04], "La21": [10.7, 5.07, 0.76], "La24": [10.86, 4.56, 4.31], "La25": [4.57, 12.5, 3.79], "La27": [11.61, 10.43, 0.84], "La28": [1.59, 5.54, 10.38], "La29": [0.99, 11.84, 9.91], "La31": [7.91, 8.62, 12.23], "La32": [7.71, 6.1, 3.01], "La34": [9.4, 2.16, 6.53], "La35": [1.93, 3.07, 1.17], "La36": [8.22, 5.39, 10.37], "La37": [11.25, 3.84, 8.86], "La39": [5.6, 2.35, 0.58], "La41": [9.63, 1.77, 12.16], "O44": [6.42, 4.17, 11.12], "O45": [0.99, 1.39, 11.82], "O46": [9.45, 6.83, 11.73], "O48": [10.97, 4.94, 6.8], "O49": [0.2, 11.61, 4.91], "O51": [10.03, 6.25, 2.63], "O54": [4.61, 3.28, 8.46], "O55": [3.08, 3.83, 11.39], "O57": [12.71, 6.13, 4.31], "O59": [2.03, 10.02, 8.99], "O61": [7.34, 1.3, 1.63], "O62": [1.86, 2.96, 5.68], "O64": [1.45, 10.41, 11.84], "O65": [4.66, 10.02, 0.27], "O66": [4.95, 9.75, 9.39], "O67": [9.03, 0.72, 4.52], "O68": [3.65, 12.61, 5.81], "O69": [12.54, 9.01, 2.67], "O70": [11.27, 10.19, 8.61], "O71": [3.45, 12.06, 10.69], "O72": [0.57, 5.01, 0.49], "O73": [6.23, 6.93, 1.31], "O76": [9.57, 9.94, 4.31], "O77": [1.93, 0.72, 8.13], "O79": [1.08, 4.03, 8.73], "O80": [11.38, 1.79, 7.98], "O81": [6.48, 4.2, 2.53], "O82": [6.68, 11.81, 4.41], "O83": [8.48, 13.37, 10.84], "O84": [10.18, 3.92, 11.11], "O85": [5.21, 1.54, 10.81], "O87": [10.46, 3.26, 2.25], "O88": [7.77, 10.07, 10.3], "O89": [8.56, 4.17, 4.87], "O90": [7.27, 9.39, 2.33], "O91": [10.36, 12.1, 1.86], "O92": [9.98, 9.45, -0.39], "O93": [3.18, 4.78, 2.01], "O94": [2.48, 6.71, 7.38], "O95": [11.33, 2.48, 5.07], "O96": [3.53, 1.28, 1.45], "O97": [11.31, 12.45, 11.24], "O103": [12.55, 7.52, 9.74], "C105": [0.61, 13.2, 1.02]}}, {"charge": "+1", "unpaired_electrons": 1, "carriers": "on or beside the defect", "lowest_of_the_charges_tried_at_fermi_levels": "above 3.17 eV and below 3.27 eV", "formation_energy_in_r2scan_ev": 5.69, "correction_included_in_hse06_ev": 0.04, "bonds_of_the_added_C": "O at 1.35, La at 2.50, La at 2.55, La at 2.63, La at 3.04 Å", "new_bonds_between_anions": ["O64–C105 at 1.35 Å"], "atoms_with_most_spin": [{"atom": "C105", "spin": 0.6}, {"atom": "O64", "spin": 0.18, "from_the_added_atom_angstrom": 1.4, "bonds": "C at 1.35, La at 2.50, La at 2.50, La at 2.62 Å"}], "other_minima": [{"uncorrected_energy_over_this_in_hse06_ev": 0.52, "unpaired_electrons": 3, "carriers": "some trapped elsewhere in the film"}], "unpaired_electrons_tried_in_either_method": [1, 3], "starts": {"HSE06": 3, "r²SCAN": 33}, "largest_force_ev_per_angstrom": 0.012, "relaxed_positions_of_atoms_that_moved_over_0.15_angstrom": {"La1": [4.47, 7.67, 5.87], "La2": [9.35, 11.87, 9.83], "La3": [11.19, 7.39, 4.82], "La4": [7.85, 9.35, 4.54], "La5": [1.48, 9.66, 4.39], "La6": [1.21, 8.2, 7.84], "La7": [1.76, 6.6, 2.27], "La8": [3.44, 8.88, 10.98], "La9": [10.55, 8.39, 9.7], "La10": [2.04, 11.89, 1.09], "La11": [4.03, 10.97, 7.53], "La12": [0.31, 1.02, 6.32], "La13": [2.34, 2.08, 9.67], "La14": [10.33, 0.23, 3.5], "La15": [5.54, 11.56, 10.81], "La16": [7.64, 11.66, 1.43], "La17": [5.22, 6.14, 12.29], "La19": [6.3, 2.18, 9.15], "La21": [10.71, 5.7, 0.53], "La22": [4.87, 8.93, 2.45], "La23": [4.71, 5.46, 8.72], "La24": [10.99, 4.23, 3.99], "La25": [4.68, 12.56, 3.53], "La26": [1.64, 4.77, 6.26], "La27": [10.87, 9.35, 1.84], "La29": [0.66, 11.23, 10.13], "La30": [7.37, 2.46, 3.12], "La31": [7.92, 8.54, 12.13], "La33": [10.67, 10.67, 6.61], "La34": [9.09, 2.36, 6.49], "La35": [1.34, 3.2, 1.04], "La36": [8.12, 5.29, 10.36], "La37": [11.13, 4.55, 8.63], "La38": [4.33, 2.49, 6.16], "La39": [4.65, 2.55, 0.35], "La40": [7.19, 12.07, 6.52], "La41": [10.79, 2.12, 12.22], "La42": [4.67, 4.87, 3.53], "O43": [3.12, 7.75, 3.88], "O44": [6.04, 4.18, 10.69], "O45": [0.78, 1.57, 11.64], "O46": [8.59, 6.22, 12.52], "O48": [10.73, 5.35, 6.31], "O49": [0.09, 11.38, 5.31], "O51": [10.3, 6.29, 2.73], "O52": [5.68, 9.58, 6.55], "O54": [4.28, 3.17, 8.41], "O55": [2.71, 3.74, 11.25], "O56": [3.91, 4.87, 5.7], "O57": [13.0, 5.71, 4.33], "O59": [1.43, 8.98, 9.98], "O60": [6.62, 2.1, 6.84], "O61": [5.83, 1.1, 1.69], "O62": [1.92, 2.59, 5.86], "O63": [6.07, 7.46, 4.15], "O64": [0.22, 10.74, 12.67], "O65": [6.0, 10.08, 0.49], "O66": [4.91, 9.69, 9.37], "O67": [8.23, 0.8, 4.64], "O68": [4.75, 12.48, 5.9], "O69": [12.62, 8.58, 3.2], "O70": [11.39, 10.45, 8.9], "O71": [3.02, 11.21, 11.29], "O72": [0.67, 5.47, 0.35], "O73": [6.2, 7.3, 1.45], "O74": [3.68, 6.54, 10.47], "O75": [2.71, 9.37, 6.43], "O76": [10.15, 10.15, 4.28], "O77": [1.57, 0.06, 8.23], "O78": [5.11, 2.65, 3.98], "O79": [1.1, 3.87, 8.68], "O80": [11.15, 2.47, 7.69], "O81": [6.36, 4.39, 2.02], "O82": [6.3, 10.87, 3.4], "O83": [7.67, 12.72, 11.22], "O84": [10.36, 4.31, 10.93], "O85": [4.45, 1.47, 10.69], "O86": [12.23, 8.86, 6.25], "O87": [11.42, 3.6, 1.71], "O88": [8.47, 9.69, 10.08], "O89": [8.51, 4.23, 4.39], "O90": [8.55, 9.44, 1.96], "O91": [9.36, 13.53, 1.99], "O92": [10.34, 8.08, -0.17], "O94": [2.73, 6.46, 7.7], "O95": [10.97, 2.13, 4.83], "O96": [2.89, 1.44, 1.6], "O97": [11.11, 12.75, 10.91], "O98": [6.16, 12.21, 8.62], "O100": [3.44, 7.69, 0.95], "O101": [3.1, 10.81, 2.97], "O102": [8.86, 7.31, 4.92], "O103": [12.19, 6.85, 9.14], "O104": [8.46, 9.93, 6.79], "C105": [-0.47, 11.24, 1.54]}}, {"charge": "0", "unpaired_electrons": 0, "carriers": "on or beside the defect", "formation_energy_in_r2scan_ev": 8.38, "bonds_of_the_added_C": "O at 1.46, La at 2.39, La at 2.48, La at 2.55, La at 2.86 Å", "new_bonds_between_anions": ["O64–C105 at 1.46 Å"], "other_minima": [{"uncorrected_energy_over_this_in_hse06_ev": 0.61, "unpaired_electrons": 2}], "unpaired_electrons_tried_in_either_method": [0, 2], "starts": {"HSE06": 3, "r²SCAN": 32}, "largest_force_ev_per_angstrom": 0.028, "relaxed_positions_of_atoms_that_moved_over_0.15_angstrom": {"La1": [4.47, 7.68, 5.84], "La2": [9.33, 11.86, 9.79], "La3": [11.19, 7.41, 4.74], "La4": [7.89, 9.37, 4.48], "La5": [1.45, 9.68, 4.33], "La6": [1.21, 8.21, 7.8], "La7": [1.77, 6.58, 2.24], "La8": [3.43, 8.87, 10.96], "La9": [10.56, 8.37, 9.67], "La10": [2.01, 11.84, 1.11], "La11": [4.02, 10.97, 7.52], "La12": [0.31, 1.02, 6.31], "La13": [2.33, 2.07, 9.67], "La14": [10.38, 0.22, 3.44], "La15": [5.52, 11.56, 10.8], "La16": [7.65, 11.7, 1.4], "La17": [5.26, 6.16, 12.26], "La18": [8.36, 5.82, 6.59], "La19": [6.29, 2.18, 9.14], "La20": [6.95, 8.7, 8.46], "La21": [10.71, 5.7, 0.52], "La22": [4.88, 8.92, 2.43], "La23": [4.71, 5.45, 8.69], "La24": [11.01, 4.22, 3.97], "La25": [4.68, 12.56, 3.51], "La26": [1.63, 4.79, 6.24], "La27": [10.96, 9.49, 1.77], "La29": [0.64, 11.22, 10.14], "La30": [7.36, 2.45, 3.12], "La31": [7.95, 8.57, 12.12], "La33": [10.68, 10.68, 6.58], "La34": [9.09, 2.35, 6.46], "La35": [1.33, 3.17, 1.01], "La36": [8.14, 5.31, 10.32], "La37": [11.14, 4.56, 8.59], "La38": [4.32, 2.49, 6.14], "La39": [4.63, 2.56, 0.34], "La40": [7.18, 12.06, 6.5], "La41": [10.81, 2.0, 12.28], "La42": [4.66, 4.88, 3.52], "O44": [6.05, 4.18, 10.67], "O46": [8.58, 6.23, 12.5], "O48": [10.74, 5.38, 6.26], "O49": [0.11, 11.38, 5.34], "O51": [10.27, 6.21, 2.73], "O52": [5.67, 9.58, 6.55], "O53": [8.46, 4.01, 8.23], "O54": [4.29, 3.17, 8.39], "O55": [2.71, 3.73, 11.23], "O56": [3.91, 4.88, 5.7], "O57": [13.01, 5.71, 4.29], "O59": [1.43, 8.96, 9.95], "O60": [6.61, 2.1, 6.83], "O61": [5.81, 1.11, 1.68], "O62": [1.91, 2.61, 5.83], "O63": [6.07, 7.45, 4.13], "O64": [0.23, 10.85, 12.54], "O65": [6.01, 10.09, 0.47], "O66": [4.9, 9.68, 9.35], "O67": [8.21, 0.78, 4.63], "O68": [4.74, 12.48, 5.88], "O69": [12.63, 8.56, 3.13], "O70": [11.39, 10.43, 8.87], "O71": [3.04, 11.19, 11.27], "O72": [0.67, 5.47, 0.32], "O73": [6.23, 7.32, 1.43], "O74": [3.69, 6.53, 10.45], "O75": [2.71, 9.38, 6.4], "O76": [10.2, 10.11, 4.25], "O77": [1.59, 0.07, 8.22], "O78": [5.09, 2.65, 3.96], "O79": [1.11, 3.87, 8.65], "O80": [11.15, 2.48, 7.66], "O81": [6.35, 4.39, 2.02], "O82": [6.31, 10.86, 3.38], "O83": [7.67, 12.73, 11.2], "O84": [10.37, 4.43, 10.85], "O85": [4.46, 1.48, 10.68], "O86": [12.23, 8.85, 6.2], "O87": [11.43, 3.57, 1.69], "O88": [8.48, 9.68, 10.05], "O89": [8.5, 4.21, 4.41], "O90": [8.61, 9.52, 1.9], "O91": [9.3, 13.57, 1.97], "O92": [10.36, 8.07, -0.21], "O94": [2.74, 6.48, 7.67], "O95": [10.98, 2.12, 4.81], "O96": [2.88, 1.43, 1.6], "O97": [11.08, 12.78, 10.83], "O98": [6.17, 12.2, 8.61], "O100": [3.46, 7.68, 0.93], "O101": [3.13, 10.79, 2.96], "O102": [8.85, 7.31, 4.87], "O103": [12.22, 6.85, 9.07], "O104": [8.46, 9.93, 6.73], "C105": [-0.45, 11.33, 1.57]}}, {"charge": "−1", "unpaired_electrons": 1, "carriers": "on or beside the defect", "formation_energy_in_r2scan_ev": 10.53, "correction_included_in_hse06_ev": 0.08, "bonds_of_the_added_C": "La at 2.37, La at 2.45, La at 2.52, La at 2.83, La at 2.98 Å", "atoms_with_most_spin": [{"atom": "C105", "spin": 0.75}], "other_minima": [{"uncorrected_energy_over_this_in_hse06_ev": 1.36, "unpaired_electrons": 1, "carriers": "some trapped elsewhere in the film"}], "unpaired_electrons_tried_in_either_method": [1], "starts": {"HSE06": 2, "r²SCAN": 26}, "largest_force_ev_per_angstrom": 0.041, "relaxed_positions_of_atoms_that_moved_over_0.15_angstrom": {"La2": [9.38, 11.92, 10.55], "La3": [10.89, 8.1, 4.24], "La4": [7.23, 9.12, 4.97], "La5": [1.63, 9.98, 4.08], "La9": [10.27, 8.44, 9.77], "La10": [2.4, 11.9, 0.88], "La11": [3.74, 10.96, 7.6], "La12": [0.63, 1.01, 6.2], "La13": [2.74, 2.09, 9.81], "La14": [10.7, 0.34, 3.81], "La15": [5.72, 11.67, 10.62], "La16": [8.23, 11.36, 2.4], "La21": [10.88, 5.61, 0.63], "La26": [1.18, 4.94, 6.31], "La28": [1.62, 5.76, 10.2], "La29": [0.77, 11.62, 9.91], "La30": [7.34, 2.33, 3.82], "La32": [7.71, 6.18, 3.04], "La33": [10.52, 10.82, 6.88], "La35": [1.75, 3.2, 1.01], "La36": [8.22, 5.45, 10.42], "La37": [11.27, 3.89, 8.98], "La39": [5.56, 2.16, 0.38], "La40": [7.24, 12.09, 6.79], "La41": [11.1, 2.11, 12.73], "La42": [4.61, 4.74, 3.7], "O43": [2.98, 7.88, 3.73], "O44": [6.4, 4.17, 11.0], "O45": [1.03, 1.74, 11.6], "O46": [9.49, 7.25, 11.64], "O48": [11.01, 4.82, 6.84], "O49": [0.14, 11.26, 5.59], "O51": [10.05, 6.2, 2.69], "O52": [5.46, 9.34, 6.51], "O55": [3.04, 4.1, 11.26], "O57": [12.67, 6.14, 4.39], "O61": [6.28, 0.86, 2.09], "O62": [1.82, 2.91, 5.75], "O66": [4.99, 9.84, 9.32], "O67": [8.99, 0.36, 5.49], "O68": [3.61, 12.52, 5.71], "O69": [12.63, 8.94, 2.83], "O70": [11.3, 10.57, 9.08], "O72": [0.68, 5.54, 0.29], "O73": [6.22, 6.81, 1.28], "O76": [10.07, 10.37, 3.65], "O77": [1.79, 0.54, 8.17], "O78": [4.88, 2.49, 4.15], "O79": [1.08, 3.99, 8.74], "O80": [11.3, 1.81, 8.11], "O81": [6.63, 4.14, 2.62], "O83": [7.67, 13.24, 11.33], "O85": [4.78, 1.64, 10.67], "O86": [11.56, 8.83, 6.32], "O87": [11.74, 3.72, 1.91], "O88": [8.08, 9.91, 10.14], "O89": [8.73, 4.15, 4.82], "O90": [7.21, 9.2, 2.53], "O91": [9.64, 13.59, 2.51], "O92": [9.24, 10.31, 0.49], "O93": [3.19, 4.81, 2.0], "O95": [11.18, 2.27, 5.09], "O96": [3.36, 1.41, 1.42], "O97": [11.38, 12.55, 11.6], "O98": [5.52, 12.64, 8.28], "O99": [8.68, 12.98, 8.53], "O102": [8.75, 7.31, 4.99], "O103": [12.29, 7.5, 9.62], "C105": [0.33, 11.86, 2.18]}}, {"charge": "−2", "unpaired_electrons": 0, "lowest_of_the_charges_tried_at_fermi_levels": "above 3.27 eV", "formation_energy_in_r2scan_ev": 13.17, "correction_included_in_hse06_ev": 0.27, "bonds_of_the_added_C": "La at 2.34, La at 2.47, La at 2.47, La at 2.51, La at 3.10 Å", "unpaired_electrons_tried_in_either_method": [0], "starts": {"HSE06": 2, "r²SCAN": 12}, "largest_force_ev_per_angstrom": 0.015, "relaxed_positions_of_atoms_that_moved_over_0.15_angstrom": {"La2": [9.36, 11.93, 10.57], "La3": [10.87, 8.04, 4.24], "La4": [7.3, 9.15, 4.96], "La5": [1.61, 9.95, 4.07], "La9": [10.29, 8.44, 9.78], "La10": [2.39, 11.87, 0.88], "La11": [3.76, 10.95, 7.58], "La12": [0.65, 1.0, 6.19], "La13": [2.74, 2.08, 9.82], "La14": [10.67, 0.3, 3.86], "La15": [5.7, 11.69, 10.64], "La16": [8.25, 11.39, 2.44], "La21": [10.88, 5.57, 0.63], "La26": [1.19, 4.94, 6.3], "La28": [1.63, 5.75, 10.2], "La29": [0.79, 11.6, 9.85], "La30": [7.33, 2.31, 3.87], "La31": [7.67, 8.8, 12.26], "La32": [7.7, 6.13, 3.06], "La33": [10.49, 10.71, 6.79], "La34": [9.35, 2.25, 6.79], "La35": [1.76, 3.19, 1.02], "La36": [8.24, 5.47, 10.43], "La37": [11.29, 3.89, 8.98], "La39": [5.56, 2.17, 0.42], "La40": [7.24, 12.09, 6.84], "La41": [11.22, 1.95, 12.81], "La42": [4.59, 4.71, 3.71], "O43": [2.98, 7.85, 3.73], "O44": [6.41, 4.18, 11.02], "O45": [1.06, 1.76, 11.61], "O46": [9.5, 7.28, 11.67], "O48": [11.01, 4.81, 6.83], "O49": [0.16, 11.23, 5.57], "O51": [10.03, 6.15, 2.69], "O55": [3.05, 4.11, 11.27], "O57": [12.68, 6.08, 4.36], "O61": [6.25, 0.82, 2.09], "O67": [8.96, 0.36, 5.6], "O68": [3.59, 12.53, 5.71], "O69": [12.6, 8.92, 2.84], "O70": [11.36, 10.51, 9.0], "O72": [0.68, 5.54, 0.29], "O73": [6.24, 6.82, 1.29], "O76": [9.87, 10.25, 4.05], "O77": [1.8, 0.55, 8.15], "O78": [4.86, 2.47, 4.16], "O79": [1.1, 4.0, 8.74], "O80": [11.32, 1.8, 8.11], "O81": [6.6, 4.11, 2.61], "O82": [6.76, 11.52, 4.56], "O83": [7.66, 13.25, 11.37], "O85": [4.78, 1.66, 10.7], "O86": [11.61, 8.74, 6.29], "O87": [11.75, 3.7, 1.92], "O89": [8.71, 4.14, 4.82], "O90": [7.17, 9.26, 2.54], "O91": [9.57, 13.59, 2.65], "O92": [9.22, 10.37, 0.56], "O93": [3.19, 4.82, 1.99], "O95": [11.18, 2.23, 5.09], "O96": [3.35, 1.44, 1.46], "O97": [11.4, 12.52, 11.5], "O98": [5.49, 12.67, 8.3], "O99": [8.64, 13.03, 8.6], "O102": [8.73, 7.27, 5.0], "O103": [12.31, 7.49, 9.61], "O104": [8.34, 9.9, 7.04], "C105": [0.2, 11.79, 2.01]}}]}